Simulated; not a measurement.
{"formula": "C3H3MnNaO6", "space_group": "P2_13", "property": "magnetic ordering temperature, exchange couplings and magnons", "method": {"name": "r²SCAN+U+rVV10 (U = 1.7 eV on Mn) fit to collinear orders' energies, with a classical Monte Carlo", "program": "The DFT code and UppASD 6.0.2", "known_error": "On oxides and fluorides with a U it was mostly too low, and came within a quarter of the measured ordering temperature for 7 of 9 in our first test but only 1 of 11 in a second, where it gave 0.1 to 2 times the measured one, and it was far too high for a ferromagnetic iodide."}, "notes": ["These values belong to the calculated collinear order, which may well not be the real one, and another order would have others.", "The couplings are from the energies of collinear orders, with the relaxed crystal held. 11 runs were made, in cells of up to 112 atoms. The k-meshes have 8 to 27 points.", "The model leaves out anisotropy, which can hold a collinear order against a small gain.", "The Curie–Weiss temperature is much rougher than an ordering temperature, and can have the wrong sign where couplings compete.", "A coupling's neighbours are the number of such pairs that an atom of its first site has, on average.", "With the same couplings, quantum spins S would have mean-field and Curie–Weiss temperatures (S + 1)/S times as large as these classical ones.", "With a U the couplings and magnons may still be too strong. Classical spins order too low, which can hide that in the temperature.", "The remaining notes are on the crystal's structure and ground state.", "In our tests on oxides of divalent Mn or Ni, the gap in r²SCAN with a U was mostly too narrow, by up to 1.8 eV.", "r²SCAN+U+rVV10 can choose the wrong magnetic order, or give one to a crystal that really has none."], "caution": "Some of these results are doubtful; see the notes after them.", "structure": {"cell": {"a": 9.063}, "sites": [["Na", "4a", 0.0603, 0.0603, 0.0603], ["Mn", "4a", 0.6236, 0.6236, 0.6236], ["H", "12b", -0.0031, 0.9346, 0.7125], ["C", "12b", 0.0203, 0.2096, 0.3896], ["O", "12b", 0.0403, 0.0947, 0.3155], ["O", "12b", 0.0472, 0.8228, 0.1535]], "relaxed_in": "r²SCAN+U+rVV10 (U = 1.7 eV on Mn)", "starting_structure": "a measured one from the Crystallography Open Database"}, "values": {"neel_temperature_K": null, "mean_field_temperature_K": null, "curie_weiss_temperature_K": -1.7, "model_keeps_the_order": false, "magnon_bandwidth_meV": null, "mean_spins_with_what_they_induce_μB": {"Mn": 5.0}, "chief_couplings": [{"pair": "Mn–Mn", "distance_Å": 5.55, "neighbours": 6, "spins": "67% opposed", "J_meV": -0.07}, {"pair": "Mn–Mn", "distance_Å": 8.45, "neighbours": 6, "spins": "67% opposed", "J_meV": 0.0}, {"pair": "Mn–Mn", "distance_Å": 8.51, "neighbours": 6, "spins": "67% opposed", "J_meV": 0.0}, {"pair": "Mn–Mn", "distance_Å": 9.06, "neighbours": 6, "spins": "parallel", "J_meV": 0.0}]}, "ground_state": {"method": "r²SCAN+U+rVV10", "program": "dft", "energy_above_hull_meV_per_atom": 138, "magnetic_order": "antiferromagnetic", "kind_of_order_is_decided_in_this_method": false}, "notes_on_the_results": {"notes": ["They are fitted to E = −Σ J e·e over pairs of unit vectors, so a positive J favours parallel spins. There are 4 couplings, out to 9.1 Å, which take in those of longer bonds. The fit misses the energies by 0.00 meV per spin, where those energies span 0.29 meV per spin.", "All of one atom's couplings add up to: Mn +0.14 meV. In such a sum each counts as positive where it favours this order. In the model, parallel spins lie 0.29 meV per spin above this order, with the structure held.", "Cooled in UppASD, the model ends in a spiral or canted state, 0.04 meV per spin below this order. That gain is 34.0% of the cooled state's energy. In that state the Mn–Mn pairs at 5.55 Å that are parallel in this order have a mean cosine of −0.48, and the Mn–Mn pairs at 5.55 Å that are opposed in this order have a mean cosine of −0.51.", "In a classical Monte Carlo (UppASD) the cooled state orders at 0.18 K, against 0.83 K in mean field. Since that state isn't the collinear order that was calculated, neither of its temperatures is given as a value. Many other orders have almost the same energy, and the order in which the simulated sample began may only be frozen in, so the Monte Carlo's figure is an upper bound.", "The remaining notes are on the crystal's structure and ground state.", "Its volume ends 7% smaller than in the measured structure from which it began.", "The magnetic order is undecided, since the lowest states are too close to rank with confidence.", "The gap depends on the order: in r²SCAN+U+rVV10 and on the same k-points, another state, with a net moment of 5.0 μB per formula unit, has a gap that is 0.09 eV narrower."]}, "run_times": {"this_property": ["r²SCAN+U+rVV10 single point, 11 runs (spin-polarised): from 17 s (56 atoms, 3×3×3 k-mesh) to 39 s (112 atoms, 8 k-points) on 16 vCPUs (AMD EPYC), summing to 5.3 min.", "UppASD, classical Heisenberg Monte Carlo temperature scan with the model's ground state (4 spins and 48 couplings per cell, supercells of some thousands of spins): 63 s on 16 vCPUs (Intel Xeon).", "Together these used 1.7 vCPU-hours."]}}